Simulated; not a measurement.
{"property": "XPS core-level shifts at a defect", "host": "anatase TiO₂", "formula": "TiO2", "space_group": "I4_1/amd", "defect": "Zn on a site of Ti", "symbol": "Zn_Ti(-2)", "charge": -2, "series": ["Core-level shifts of the host's atoms around a guest on a site of Ti in anatase TiO₂"], "method": "Every value is calculated by DFT, and not measured, in the plane-wave PAW program VASP 6.6.1. The cell has 162 sites, on a lattice from r²SCAN in our DFT code, with one mean-value k-point, a cutoff of 410 eV, a finer grid for the density than usual and the PAW files O, Ti_sv and Zn. The start is the lowest state of this charge in an earlier search of many sites, shapes and spins, in r²SCAN and HSE06. Its relaxation is in the meta-GGA r²SCAN, as a closed shell. That state's bonds, charges and core levels are used to choose at most three atoms, within 5.5 Å of the defect. On that structure, r²SCAN, the screened hybrid HSE06 and the GGA PBEsol give each one's binding energy as the difference of two total energies (ΔSCF), without and with a whole core hole. Its electron leaves the cell, the valence electrons relax, and the atoms and the other core electrons are held. The hole has no spin, and there is no spin–orbit coupling. Such an energy holds a constant of the PAW file, so only its shift is given, from a reference in the same supercell. Our own code aligns each cell with the perfect one by its far atoms' core levels, and takes out the potential of a charged defect's images, as Kumagai and Oba's point charges (Phys. Rev. B 89, 195205) in the crystal's calculated static permittivity. Bader charges are from critic2, with the smooth valence density summed in the whole density's basins, so they can differ from all-electron ones. The warm-ups start from neutral atoms' density, which in a charged cell draws a harmless warning from VASP's mixer (BRMIX).", "definitions": "A positive shift is to a higher binding energy. It's that between two peaks of one sample, with one Fermi level, in the limit of few defects. A defect that moves the Fermi level also moves all the peaks together, which isn't counted. A charged defect's own potential is counted, with no screening by free carriers or by a nearby defect of the other sign. The initial-state part is from the Kohn–Sham core level in the ground state, and the screening part is the rest, which is negative where the electrons screen the hole better than at the reference. The final state is the one that an SCF with a closed shell reached, and there are no satellites, widths or intensities. Few atoms lie beside a dilute defect, so a shift doesn't show that its peak could be seen. A small v is a vacancy.", "lab_check": "This method missed its lab check, whose mark was a mean miss of 25%. On 36 shifts of a host's atom with one or two known bonds changed, r²SCAN's mean miss was 0.63 eV, or 56% of the measured shifts' mean size (59% in HSE06 and 52% in PBEsol). Of the 34 that were measured at 0.3 eV or more, it gave 33 the right sign and 1 almost no shift, but it gave the smaller shift of Si–H in silicon the wrong sign. All are lines of O, C, Si, Ge or As, so no metal's line was checked, and none was measured at a lone defect in a bulk crystal. They are of the same bond at a surface, at an interface or in a film, where its strain, screening and charge differ. Our shift was too large in 13 of the 14 where our defect was charged (mostly O–H), and too small in 15 of the 22 where it was neutral. On 6 shifts between two forms of a guest, mostly in heavily doped or implanted samples, r²SCAN's mean miss was 2.55 eV (89%), with every sign right. Most of that miss is from two shifts in SiO₂ between forms of opposite charge, which it made about 2.5 times too large.", "known_error": "In our tests in r²SCAN, a cell about twice as large moved 35 shifts at 16 charged defects by a mean 0.02 eV (1.5% of their mean size) and at most 0.08, and 12 shifts at 6 neutral ones by a mean 0.04 eV (6%) and at most 0.15, at a deep defect in silicon. A cutoff of 600 eV with harder PAW files for the light elements moved 20 shifts by a mean 0.01 eV (0.7%). Like atoms' core levels in the perfect cells differ by up to 0.04 eV, and mostly by under 0.01, so a shift of under 0.1 eV means little. Searching 47 defects again, with three times the random moves, found a state that was over 0.1 eV lower at 5 of their 154 stable charges (3%), all in oxides.", "notes": ["Zn's own line isn't given, as this defect is the reference for Zn's other forms in this crystal."], "lines": [{"line": "O 1s", "atom": "O7", "which": "the O whose bonds the defect changes most, or one of several such, which is on or near a site of its own, 2.2 Å from the nearest part of the defect", "neighbours_in_r²SCAN": "2 Ti at 1.86 Å and 1 Zn at 2.17 Å", "Bader_charge_in_r²SCAN_e": -1.14, "against": "the line of O in the perfect crystal", "shift_eV": {"r²SCAN": -0.51, "HSE06": -0.6, "PBEsol": -0.46}, "agreement_between_methods": "The three methods agree on the sign. They span 0.14 eV, or 27% of their mean size.", "parts_in_r²SCAN_eV": {"initial_state": -0.48, "screening": -0.03}, "alignment_and_images_included_in_r²SCAN_eV": -0.17, "reference_sites_in_r²SCAN": [{"neighbours": "3 Ti at 1.93 to 1.99 Å", "Bader_charge_e": -1.17}]}, {"line": "Ti 2p", "atom": "Ti10", "which": "of the Ti at and around the defect, the one with the largest initial-state shift, which is on or near a site of its own, 3.0 Å from the nearest part of the defect", "neighbours_in_r²SCAN": "6 O at 1.86 to 2.03 Å", "Bader_charge_in_r²SCAN_e": 2.33, "against": "the line of Ti in the perfect crystal", "shift_eV": {"r²SCAN": -0.34, "HSE06": -0.37, "PBEsol": -0.31}, "agreement_between_methods": "The three methods agree on the sign. They span 0.06 eV, or 18% of their mean size.", "parts_in_r²SCAN_eV": {"initial_state": -0.37, "screening": 0.03}, "alignment_and_images_included_in_r²SCAN_eV": -0.17, "reference_sites_in_r²SCAN": [{"neighbours": "6 O at 1.93 to 1.99 Å", "Bader_charge_e": 2.34}]}], "structure_in_r²SCAN": {"shape": "One Zn lies on a 6-fold site of Ti, with 6 O at 2.00 to 2.17 Å.", "largest_force_eV_per_Å": 0.02, "triplet_above_the_closed_shell_at_this_structure_and_k_point_eV": 2.81, "nearest_and_most_shifted_atoms": {"columns": "atom, x, y and z (Å from the defect's middle), Bader charge (e), and initial-state shift (eV; O 1s and Ti 2p) from its own site in the perfect crystal, or for one of the defect's own atoms from its reference", "rows": ["Zn1 0.000 0.000 0.000 +1.44 –", "O2 -1.943 -0.003 0.464 -1.14 -0.34", "O3 0.003 1.943 -0.464 -1.14 -0.34", "O4 0.002 -1.943 -0.465 -1.14 -0.34", "O5 1.944 -0.001 0.465 -1.15 -0.34", "O6 0.002 -0.002 2.173 -1.15 -0.48", "O7 0.002 -0.001 -2.173 -1.14 -0.48", "Ti8 1.845 -0.001 2.388 +2.33 -0.36", "Ti9 0.001 -1.845 -2.388 +2.33 -0.36", "Ti10 -1.848 -0.004 2.389 +2.33 -0.37", "Ti11 0.004 1.849 -2.389 +2.33 -0.36", "Ti12 -3.737 -0.001 0.033 +2.32 -0.34", "Ti13 0.001 -3.738 -0.030 +2.32 -0.34", "Ti14 0.002 3.738 -0.033 +2.32 -0.34", "Ti15 3.738 0.000 0.030 +2.32 -0.34", "O16 -1.912 1.891 2.812 -1.17 -0.14"]}, "primitive_cell_Å": ["-3.7775 0.0000 0.0000", "0.0000 -3.7775 0.0000", "1.8888 1.8888 4.7904"], "supercell_matrix": [[2, -1, 2], [1, -2, -2], [4, 1, 1]], "nearest_image_Å": 12.8}, "run_times": ["r²SCAN relaxation in VASP, with core levels and a triplet's single point (162 atoms): 934 s on 16 vCPUs (AMD EPYC).", "r²SCAN relaxation of the perfect cell in VASP, with core levels (162 atoms): 379 s on 16 vCPUs (AMD EPYC).", "r²SCAN single point in VASP, and its Bader charges in critic2, 2 runs (162 atoms): 348 to 611 s each on 16 vCPUs (AMD EPYC).", "r²SCAN single points without a core hole and with each, in VASP, from a semilocal warm-up, 3 runs (162 atoms): 546 to 1,894 s each on 16 vCPUs (AMD EPYC).", "HSE06 single point without a core hole, in VASP, from a semilocal warm-up, 2 runs (162 atoms): 2,339 to 2,914 s each on 16 vCPUs (AMD EPYC).", "HSE06 single point with a core hole, in VASP, from a semilocal warm-up, 4 runs (162 atoms): 2,776 to 4,325 s each on 16 vCPUs (AMD EPYC, Intel Xeon).", "PBEsol single points without a core hole and with each, in VASP, from a semilocal warm-up, 3 runs (162 atoms): 347 to 700 s each on 16 vCPUs (AMD EPYC).", "PBEsol single point without a core hole, in VASP, from a semilocal warm-up (162 atoms): 255 s on 16 vCPUs (AMD EPYC)."]}